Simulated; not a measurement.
{"formula": "SnClF", "space_group": "Pnma", "property": "lattice thermal conductivity", "of": {"temperature_K": 300}, "method": {"name": "the phonons' Boltzmann equation with three-phonon, four-phonon and isotope scattering, and wave-like tunnelling between branches, on forces from r²SCAN+rVV10", "program": "The DFT code, phono3py 4.13 and FourPhonon 1.3, with our own scripts for the force constants", "known_error": "In our tests near 300 K, some in PBEsol, crystals that were too anharmonic for this method or had imaginary modes came out at 0.3 to 4 times the measured value."}, "notes": ["Wavevectors q are in the reciprocal axes of the conventional cell.", "The values leave out spin–orbit coupling.", "The remaining notes are on the crystal's structure and ground state.", "The gap of a halide in r²SCAN+rVV10 is typically 25 to 35% too narrow, by our tests."], "caution": "Some of these results are doubtful; see the notes after them.", "structure": {"cell": {"a": 6.039, "b": 4.32, "c": 10.141}, "sites": [["Sn", "4c", 0.2117, 0.25, 0.0893], ["Cl", "4c", 0.3958, 0.25, 0.865], ["F", "4c", 0.3956, 0.25, 0.5224]], "relaxed_in": "r²SCAN+rVV10", "starting_structure": "a measured one from the Crystallography Open Database"}, "values": {"conductivity_W_per_m_K": null}, "ground_state": {"method": "r²SCAN+rVV10", "program": "dft", "energy_above_hull_meV_per_atom": 0, "magnetic_order": "none"}, "notes_on_the_results": {"notes": ["The conductivity isn't settled, since at 300 K the calculated widths of its phonons are on average 22.0% of their frequencies, counting none as over 100%, and we trust this perturbation theory only up to 8%. Without four-phonon scattering, whose calculated rates are unsure once they are so high, the mean width would be 11.8%. The fitted force constants give no imaginary phonon.", "Much of the heat would pass by tunnelling between modes, which this method overestimates in a crystal of weakly bound layers, chains or molecules. The solution itself came to 0.70 W/(m K), as a mean over directions. That and the figures below may be far off, and count as no values. In our tests, crystals that were too anharmonic mostly came out at 0.4 to 0.9 times their measured conductivities, but CuI at 4 times. The force constants were fitted to the forces in 118 randomly displaced supercells, with Born charges found by perturbation theory with r²SCAN.", "By direction, the solution came to 0.52 W/(m K) along a, 1.27 along b and 0.31 along c. The lowest isn't settled, since much of it is tunnelling between modes, which this method overestimates across weakly bound layers or chains. The middle principal value, 0.52, may be too high, since 60% of it is tunnelling between modes, which this method overestimates across weakly bound chains or molecules.", "The heat capacity is 1.76 MJ/(m³ K). In displacements as large as classical thermal motion's, the cubic forces are 21% of the harmonic ones. The strongest bonds set that figure, which says little of a loosely held atom. Over all the modes, most of which carry little heat, the phonons' widths are on average 22.0% of their frequencies, and would be 11.8% without four-phonon scattering. Four-phonon collisions make 34% of the scattering of those that carry the heat.", "Half of the heat is carried by phonons below 46 cm⁻¹, and nine tenths below 260, in a spectrum that reaches 388. Half is carried by free paths of over 1.1 nm, in modes that hold 6.6% of the heat capacity. Half is carried by phonons that are faster than 1.6 km/s, and half by those that live longer than 0.70 ps. These medians follow whichever modes still carry the heat, so more scattering can raise them.", "By frequency, in steps of 50 cm⁻¹ from zero, the shares of the heat are 53, 18, 8, 5, 5, 6 and 3%, with 2% above 350. By branch, counted from the lowest at each wavevector, the first 6 carry 14, 9, 8, 16, 7 and 4%, and the other 30 together 42%.", "These are the 8 modes with the largest shares of the heat on this mesh of 585 wavevectors, each with its number of equivalent wavevectors, its frequency, speed and lifetime, and their joint share: branch 4 at q = (1/9, 0, 0), ×2, 18 cm⁻¹, 2.8 km/s, 18 ps, 4.2%; branch 4 at q = (0, 0, 1/5), ×2, 15 cm⁻¹, 2.3 km/s, 20 ps, 3.3%; branch 4 at q = (1/9, 0, 1/5), ×4, 21 cm⁻¹, 2.1 km/s, 11 ps, 2.6%; branch 1 at q = (1/9, 1/13, 0), ×4, 12 cm⁻¹, 1.5 km/s, 12 ps, 1.4%; branch 3 at q = (1/9, 0, 2/5), ×4, 18 cm⁻¹, 1.4 km/s, 13 ps, 1.0%; branch 1 at q = (0, 1/13, 0), ×2, 10 cm⁻¹, 1.7 km/s, 12 ps, 0.9%; branch 3 at q = (0, 1/13, 0), ×2, 23 cm⁻¹, 3.7 km/s, 2.2 ps, 0.9%; branch 1 at q = (0, 1/13, 1/5), ×4, 13 cm⁻¹, 1.8 km/s, 4.3 ps, 0.7%. The modes nearest Γ also stand for the longer waves that the mesh misses, so their shares, and those of the lowest frequencies, depend on the mesh. The four-phonon rates are sampled at random, so the lifetime and share of a mode that is scattered mostly that way can be far off.", "It would be 54% higher without four-phonon scattering, the same with one isotope of each element, and 5% lower by relaxation times, which treat every collision as resisting the flow. Tunnelling between modes gives 48% of it, or 0.34 W/(m K), which is left out of the shares of the heat above. Our own correction for the longest sound waves, which phono3py's mesh samples poorly, gives 4% of the conductivity. In grains of 100 nm, whose walls scatter every phonon, it is 0.68 W/(m K), or 97% as much. That includes 0.34 W/(m K) of tunnelling, which was calculated again with the walls' scattering added to the modes' widths. Of the heat in those grains, tunnelling aside, half is carried below 50 cm⁻¹ and nine tenths below 265, and the lowest three branches carry 31%. Tunnelling isn't calculated again for the mean values without four-phonon scattering and with one isotope of each element, but is held at 0.34 W/(m K).", "By the fitted force constants, the lowest optical mode at Γ is 14 cm⁻¹, moving the atoms mostly along b, with 100% of its kinetic energy on Sn; and the lowest mode of the waves that double the cell, at q = (0, 0, 1/2), is 9 cm⁻¹, moving the atoms mostly along b, with 99% of its kinetic energy on Sn. Under 40 cm⁻¹ the fit can be off by tens of cm⁻¹, and can hide a weak instability. A mode can be low because its atoms are heavy, so these shares needn't show which atom is held most loosely.", "At 300 K its phonons are strongly damped. Heat then also shifts their frequencies, which is left out, and can change the value by a third or more.", "In its harmonic spectrum, by frozen waves, a mode at Γ or on the zone's boundary is too soft, beside the calculation's noise, to be sure of its frequency or that it's real.", "The remaining notes are on the crystal's structure and ground state.", "Learned potentials relaxed some other structures of this formula and put them higher, and DFT didn't calculate them, so one may still be lower."]}, "run_times": {"this_property": ["Drawing of randomly displaced supercells: 1 s on 4 vCPUs (AMD EPYC).", "r²SCAN+rVV10 single point, 90 runs: from 7 s (48 atoms, 4 k-points) to 15 s (60 atoms, 6 k-points) on 16 vCPUs (AMD EPYC), summing to 14 min.", "r²SCAN+rVV10 single point, 32 runs: from 13 s (48 atoms, 2 k-points) to 22 s (60 atoms, 2 k-points) on 4 vCPUs (AMD EPYC), summing to 9.3 min.", "r²SCAN DFPT permittivity and Born charges with their ground state (12 atoms, 36 k-points, further k-points of its own for the field's response): 15 s on 16 vCPUs (AMD EPYC).", "phono3py and FourPhonon, phonon Boltzmann transport with three-phonon scattering and randomly sampled four-phonon processes, after a fit of force constants to given forces (12 atoms, 585 three-phonon q-points): 3.6 min on 16 vCPUs (AMD EPYC).", "Together these used 5.4 vCPU-hours."]}}